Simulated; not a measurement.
{"formula": "ZnTe", "space_group": "P6_3mc", "property": "point defect", "of": {"defect": "In on Zn's site"}, "method": {"name": "DD-RSH-CAM supercell at one k-point, with the atoms held where r²SCAN+rVV10 left them after a search in PBEsol, and corrected for its size", "program": "VASP 6.6.1, with our DFT code for the band gap and the permittivities, and pydefect 0.10.1 for the correction", "known_error": "Seventeen donors' levels were 0.19 eV from measured ones on average, but the six deeper than 0.1 eV were 0.4 off and the worst 1.7."}, "notes": ["Charges from +1 to −1 were calculated, in a supercell of 48 atoms whose images lie 11.1 Å apart. There, at one mean-value k-point, away from Γ, VASP relaxed twelve defect structures with PBEsol, and then, with r²SCAN+rVV10, the best at each charge that the defect held. A relaxation stops, often at its first step in the second functional, once it is predicted to gain under 4 meV more in the first or 8 meV in the second, and that gain is counted. One that runs out of steps may have up to 50 meV left. The size correction (after Kumagai and Oba) uses a static permittivity of 9.8 to 10.3 by axis.", "VASP then ran DD-RSH-CAM on four of the defect's structures and on the perfect cell, with the atoms held. Those are the states that were stable in r²SCAN or might become so, and the hybrid hasn't tested any other charge. The valence-band top is the perfect cell's highest level, moved by r²SCAN's step from its k-point to the true top, and the gap of 2.8 eV is DD-RSH-CAM's by our DFT code. These values leave out spin–orbit coupling, which narrows the ground state's gap by 0.28 eV. DD-RSH-CAM's share of exact exchange falls from 100% at short range to 13% at long range, which is the inverse of the crystal's electronic permittivity, and is half way between at 0.4 Å.", "The remaining notes are on the crystal's structure and ground state.", "A real form can lie above another if it is made at high pressure or temperature. DFT can also misrank two forms, as r²SCAN puts rutile above anatase, and hcp Co above bcc.", "The gap in r²SCAN+rVV10 is typically 20 to 30% too narrow, by our tests.", "With spin–orbit coupling a gap in r²SCAN+rVV10 is usually too narrow, so it needn't be nearer the real one than the gap without."], "caution": "Some of these results are doubtful; see the notes after them.", "values": {"host_band_gap_eV": 2.84, "stable_charges": [1, -1], "transition_levels": [{"charges": "+1/-1", "above_valence_band_eV": 2.05, "below_conduction_band_eV": 0.79}]}, "structure": {"cell": {"a": 4.288, "c": 7.065}, "sites": [["Zn", "2b", "1/3", "2/3", 0], ["Te", "2b", "1/3", "2/3", 0.3732]], "relaxed_in": "r²SCAN+rVV10", "starting_structure": "a measured one from the Crystallography Open Database"}, "ground_state": {"method": "r²SCAN+rVV10", "program": "our DFT code", "energy_above_hull_meV_per_atom": 6, "magnetic_order": "none"}, "notes_on_the_results": {"notes": ["As the Fermi level rises through the gap, the defect's charge goes from +1 to −1. (+1/−1) lies 2.05 eV above the valence-band top and 0.79 eV below the conduction-band bottom. It takes more than one electron at once (negative U), and there the charge 0 lies 0.19 eV higher.", "Counting from the valence-band top, the study from r²SCAN+rVV10's energies, in HSE06's gap of 2.3 eV, has (+1/−1) at 1.69 eV. That puts (+1/−1) 0.65 eV below HSE06's conduction-band bottom.", "At a charge of +1, it has 4 Te at 2.77 Å, where Zn had 4 Te at 2.63 Å. At a charge of −1, it has 6 Te at 2.90 to 3.53 Å and 3 Zn at 3.03 to 3.53 Å, where Zn had 4 Te at 2.63 Å (of which 1 Te is now 4.30 Å away), and lies 2.0 Å off the site.", "At a charge of −1 it has moved so far that it is really an interstitial beside a vacancy. Only the nearest neighbours are listed, so longer bonds may be left out.", "The remaining notes are on the crystal's structure and ground state.", "The crystal lies 6 meV per atom above another structure of this formula, a measured one (COD 1540181) in space group F-43m."]}, "run_times": {"this_property": ["Our DFT code, r²SCAN DFPT permittivity and Born charges with their ground state (4 atoms, 196 k-points, 600-point k-mesh for the density and further k-points of its own for the field's response): 37 s on 4 vCPUs (AMD EPYC).", "Our DFT code, RPA@r²SCAN dielectric matrix at one q-point with its ground state (4 atoms, 2×2×2 k-mesh, 1,010 empty bands, 150 eV screening cutoff): 9 s on 16 vCPUs (AMD EPYC).", "Our DFT code, DD-RSH-CAM single point (4 atoms, 108 k-points): 12 s on 16 vCPUs (Intel Xeon 6975P-C).", "Our DFT code, DD-RSH-CAM's screened stand-in single point with band energies (4 atoms, 108 k-points, bands at 2 k-points): 27 s on 16 vCPUs (AMD EPYC).", "Our DFT code, r²SCAN single point, 2 runs (4 atoms): 5 s (108 k-points) and 8 s (486 k-points) on 4 vCPUs (AMD EPYC).", "Our DFT code, r²SCAN single point with band energies, 3 runs (4 atoms): from 5 s (108 k-points, bands at 3 k-points) to 9 s (108 k-points, bands at 64 k-points) on 4 vCPUs (AMD EPYC), summing to 21 s.", "Our DFT code, HSE06 single point with band energies (4 atoms, 108 k-points, bands at 2 k-points): 36 s on 16 vCPUs (AMD EPYC).", "Our DFT code, r²SCAN DFPT Γ-point phonons, permittivity and Born charges with their ground state (4 atoms, 196 k-points, 600-point k-mesh for the density and further k-points of its own for the field's response): 79 s on 4 vCPUs (AMD EPYC).", "pydefect, finite-size charge corrections, 18 runs: 2 to 4 s each on 4 vCPUs (AMD EPYC), summing to 47 s.", "Its runs, timed or not, include those on the perfect crystal, and the semilocal search for the defect's structures."]}}